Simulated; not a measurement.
{"formula": "K2B4O7", "space_group": "P-1", "property": "relaxed structure and ground state", "method": {"name": "PBE+D3", "program": "dft", "in_general": "The crystal is relaxed with density functional theory in a plane-wave PAW code, using PBE+D3, with spin. That is PBE, a GGA functional, with the D3(BJ) correction for dispersion forces. DFT starts from a learned potential's guess (PET-MAD or PET-OMat) where that lies near the starting structure, and from the starting structure too where the guess goes far. A few collinear magnetic orders are tried wherever a moment survives, and the relaxation keeps the starting symmetry unless such an order lowers it. All this is at 0 K, for perfectly ordered crystals, without zero-point energy, spin–orbit coupling or a Hubbard U."}, "values": {"volume_Å3_per_atom": 12.05, "density_g_per_cm3": 2.47, "formation_energy_eV_per_atom": -2.433, "band_gap_eV": 4.99, "least_direct_gap_eV": 5.04, "magnetic_order": "none"}, "structure": {"cell": {"a": 6.501, "b": 9.65, "c": 10.445, "alpha": 89.43, "beta": 77.25, "gamma": 78.85}, "sites": [["K", "2i", 0.1287, 0.127, 0.0419], ["K", "2i", 0.1649, 0.5209, 0.1254], ["K", "2i", 0.2533, 1.001, 0.4068], ["K", "2i", 0.2881, 0.6273, 0.5044], ["B", "2i", 0.048, 0.1528, 0.7308], ["B", "2i", 0.1668, 0.2998, 0.5457], ["B", "2i", 0.3107, 0.9101, 0.7301], ["B", "2i", 0.311, 0.313, 0.7483], ["B", "2i", 0.3687, 0.809, 0.1583], ["B", "2i", 0.3747, 0.5556, 0.8118], ["B", "2i", 0.3825, 0.2993, 0.3146], ["B", "2i", 0.4436, 0.7766, 0.9058], ["O", "2i", 0.0112, 0.227, 0.6081], ["O", "2i", 0.1539, 0.8732, 0.1839], ["O", "2i", 0.1497, 0.2327, 0.8052], ["O", "2i", 0.1793, 0.0115, 0.6766], ["O", "2i", 0.1778, 0.3212, 0.4132], ["O", "2i", 0.2664, 0.4458, 0.8308], ["O", "2i", 0.3011, 0.9022, 0.8628], ["O", "2i", 0.299, 0.3514, 0.61], ["O", "2i", 0.3258, 0.6554, 0.9132], ["O", "2i", 0.3497, 0.2566, 0.1896], ["O", "2i", 0.4564, 0.8138, 0.6398], ["O", "2i", 0.4627, 0.7639, 0.2614], ["O", "2i", 0.4714, 0.4336, 0.3011], ["O", "2i", 0.4899, 0.8001, 0.0326]], "relaxed_in": "PBE+D3", "starting_structure": "a measured one from the Crystallography Open Database", "before_relaxation": {"space_group": "P-1", "cell": {"a": 6.484, "b": 9.604, "c": 10.413, "alpha": 89.28, "beta": 77.25, "gamma": 78.75}, "sites": [["K", "2i", 0.1306, 0.1249, 0.0414], ["K", "2i", 0.1639, 0.52, 0.1255], ["K", "2i", 0.2508, 0.9988, 0.4071], ["K", "2i", 0.2876, 0.6257, 0.5026], ["B", "2i", 0.0498, 0.1547, 0.7321], ["B", "2i", 0.1685, 0.3, 0.5461], ["B", "2i", 0.3088, 0.9112, 0.7296], ["B", "2i", 0.3134, 0.3137, 0.7492], ["B", "2i", 0.3668, 0.8075, 0.1562], ["B", "2i", 0.3747, 0.5566, 0.8119], ["B", "2i", 0.3839, 0.2978, 0.3157], ["B", "2i", 0.4431, 0.7772, 0.9055], ["O", "2i", 0.0119, 0.23, 0.6102], ["O", "2i", 0.1519, 0.8687, 0.181], ["O", "2i", 0.1553, 0.2313, 0.8057], ["O", "2i", 0.1762, 0.0121, 0.6775], ["O", "2i", 0.1803, 0.3206, 0.4147], ["O", "2i", 0.2669, 0.4467, 0.8306], ["O", "2i", 0.2982, 0.9015, 0.8621], ["O", "2i", 0.3034, 0.3501, 0.6101], ["O", "2i", 0.329, 0.6545, 0.9134], ["O", "2i", 0.351, 0.2554, 0.1907], ["O", "2i", 0.4554, 0.8167, 0.639], ["O", "2i", 0.4593, 0.7619, 0.2593], ["O", "2i", 0.4749, 0.431, 0.3019], ["O", "2i", 0.4884, 0.8023, 0.0314]]}}, "measured": ["Measured at an unlisted temperature: a = 6.484 Å, b = 9.604 Å, c = 10.413 Å, α = 89.28°, β = 77.25° and γ = 78.75° (Krogh-Moe, Acta Crystallographica B 28, 3089, 1972; COD 2107366). The relaxed volume is 1.1% larger. In the measured cell, the relaxed fractional coordinates put every atom within 0.06 Å of its measured place."], "notes_on_the_results": {"notes": ["Relaxed K₂B₄O₇: space group P-1, 52 atoms in the primitive cell, 12.05 Å³ per atom, 2.47 g/cm³", "Neighbours: K1 has 8 O (6 at 2.65 to 2.85 and 2 at 3.22 to 3.29 Å) [2 more O at 3.54 to 3.58 Å]. K2 has 8 O at 2.67 to 3.44 Å [4 more O at 3.55 to 3.63 Å]. K3 has 10 O at 2.71 to 3.39 Å [1 more O at 3.58 Å]. K4 has 8 O at 2.66 to 2.95 Å [1 more O at 3.36 Å]. B1, B4, B7 and B8 have 4 O at 1.44 to 1.51 Å. B2, B3, B5 and B6 have 3 O at 1.37 to 1.39 Å. O1 and O9 have 2 B at 1.38 to 1.51 Å (117 to 121° apart) and 3 K (1 at 2.66 to 2.67 and 2 at 2.99 to 3.36 Å). O2, O3, O5, O7, O8 and O12 have 2 B at 1.37 to 1.51 Å (116 to 136° apart) and 2 K at 2.65 to 3.03 Å. O4 and O6 have 2 B at 1.37 to 1.50 Å (128 to 131° apart) and 2 K (1 at 2.69 to 2.75 and 1 at 3.06 to 3.15 Å). O10 and O11 have 2 B at 1.39 to 1.51 Å (110 to 120° apart) and 3 K (2 at 2.75 to 2.82 and 1 at 3.37 to 3.39 Å). O13 has 2 B at 1.39 and 1.51 Å (117° apart) and 3 K (1 at 2.74, 1 at 2.82 and 1 at 3.00 Å). O14 has 2 B at 1.37 and 1.45 Å (133° apart) and 1 K at 2.66 Å. The shortest K–B distance is 3.06 Å and K–K 3.30 Å.", "Formation energy: −2.433 eV per atom, from bcc K (space group Im-3m), α-rhombohedral B (space group R-3m) and O₂ molecules.", "Magnetism: no moments survive from a start with parallel spins.", "Band gap (PBE+D3): 4.99 eV, indirect, from a point near k = (0.46, 0.4, 0.02) to Γ. The least direct gap is 5.04 eV, at Γ. Here k is in the reciprocal axes of the conventional cell."]}, "run_times": {"this_calculation": ["The learned potential PET-MAD, first guess at the structure, which DFT may not use (52 atoms): 28 s on 4 vCPUs (Intel Xeon).", "PBE+D3 single point, 2 runs (52 atoms): 39 s (18 k-points, spin-polarised) and 1.9 min (72 k-points) on 16 vCPUs.", "PBE+D3 relaxation (52 atoms, 18 k-points, 6 steps): 19 s on 16 vCPUs (Intel Xeon).", "PBE+D3 single point with band energies, 3 runs (52 atoms, 18 k-points): from 11 s to 78 s (both of those: bands at 15 k-points) on 16 vCPUs, summing to 2.2 min.", "s-dftd3, D3 dispersion energies at several volumes (52 atoms): 2 s on 4 vCPUs (AMD EPYC).", "Together these used 82 vCPU-minutes."]}}